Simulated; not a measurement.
{"series": "Permittivity and gap: perovskite SrTiO₃ with n times 1 Ba for Sr, in the lowest arrangement found, as a (001) film at +3% biaxial strain", "what_changes": "the share", "about": "These values are gathered from the members' own records, and the series may have further members that aren't given here. A pair of members is compared in the methods that have both. The methods disagree on it if two put it in opposite orders, each by more than any stated margin, and it's otherwise too close to tell if one is within that margin. Signs are counted likewise. A percentage is null where the mean size is within the margin. Agreement between methods doesn't show that they're right.", "quantities": [{"quantity": "1000 over the static permittivity normal to the film", "methods_and_checks": [{"for": ["n = 0"], "about": "DFT in VASP at 0 K, in small ordered cells, from structures that the learned potential PET-MAD proposed. Each functional has its own relaxations. A ferroelectric cell's permittivity is that of one frozen domain. So a dopant or strain that makes it more polar can lower it here, and yet raise it at room temperature, by bringing the Curie point nearer. No such permittivity has a check against measurements. Of the checks against measurements that bear on such cells, r²SCAN+rVV10 passed 2 and missed 3, as the members' records say. Undoped SrTiO₃ is slightly ferroelectric here in r²SCAN+rVV10 and PBEsol, but not in the LDA, so a change that undoes this can raise its permittivity. The real crystal isn't polar even when cold, because of its ions' quantum motion, which is left out here."}, {"for": ["n = 1 in 4 formula units, Sr₃BaTi₄O₁₂", "n = 3 in 4 formula units, SrBa₃Ti₄O₁₂"], "about": "DFT in VASP at 0 K, in small ordered cells, from structures that the learned potential PET-MAD proposed. Each functional has its own relaxations. A ferroelectric cell's permittivity is that of one frozen domain. So a dopant or strain that makes it more polar can lower it here, and yet raise it at room temperature, by bringing the Curie point nearer. No such permittivity has a check against measurements. Of the checks against measurements that bear on such cells, r²SCAN+rVV10 passed 2 and missed 4, as the members' records say. It missed the check of changes with doping and alloying. A doped cell is one arrangement in one shape of cell, either of which can decide the sign of a change. Undoped SrTiO₃ is slightly ferroelectric here in r²SCAN+rVV10 and PBEsol, but not in the LDA, so a change that undoes this can raise its permittivity. The real crystal isn't polar even when cold, because of its ions' quantum motion, which is left out here."}], "members": [{"member": "n = 0", "note": "By formal charges, its ions' shifts give a polarisation in µC/cm² of 29.9 in r²SCAN+rVV10, 31.9 in PBEsol and 29.2 in the LDA. Its own record lists a doubt.", "r²SCAN+rVV10": 15.6, "PBEsol": 14.4, "LDA": 16.2}, {"member": "n = 1 in 4 formula units, Sr₃BaTi₄O₁₂", "note": "By formal charges, its ions' shifts give a polarisation in µC/cm² of 30.9 in r²SCAN+rVV10, 32.6 in PBEsol and 30.1 in the LDA. Its own record lists a doubt.", "r²SCAN+rVV10": 15.2, "PBEsol": 14.7, "LDA": 16.4}, {"member": "n = 3 in 4 formula units, SrBa₃Ti₄O₁₂", "note": "By formal charges, its ions' shifts give a polarisation in µC/cm² of 32.1 in r²SCAN+rVV10, 32.7 in PBEsol and 30.1 in the LDA. Its own record lists a doubt.", "r²SCAN+rVV10": 14.3, "PBEsol": 13.7, "LDA": 15.6}], "agreement": {"margin": 0.4, "all methods": {"on_each_member's_sign": {"agree": 3, "disagree": 0}, "on_each_pair's_order": {"agree": 2, "disagree": 0, "too_close_to_tell": 1}}, "PBEsol against r²SCAN+rVV10": {"on_each_member's_sign": {"agree": 3, "disagree": 0}, "on_each_pair's_order": {"agree": 2, "disagree": 0, "too_close_to_tell": 1}, "mean_difference": -0.767, "mean_absolute_difference_as_percent_of_the_mean_size": 5.1, "mean_absolute_difference_in_changes_between_members_as_percent_of_their_mean_size": 53.8}, "LDA against r²SCAN+rVV10": {"on_each_member's_sign": {"agree": 3, "disagree": 0}, "on_each_pair's_order": {"agree": 2, "disagree": 0, "too_close_to_tell": 1}, "mean_difference": 1.03, "mean_absolute_difference_as_percent_of_the_mean_size": 6.9, "mean_absolute_difference_in_changes_between_members_as_percent_of_their_mean_size": 53.8}}}, {"quantity": "1000 over the mean static permittivity", "methods_and_checks": [{"for": ["n = 0"], "about": "DFT in VASP at 0 K, in small ordered cells, from structures that the learned potential PET-MAD proposed. Each functional has its own relaxations. A ferroelectric cell's permittivity is that of one frozen domain. So a dopant or strain that makes it more polar can lower it here, and yet raise it at room temperature, by bringing the Curie point nearer. No such permittivity has a check against measurements. Of the checks against measurements that bear on such cells, r²SCAN+rVV10 passed 2 and missed 3, as the members' records say. Undoped SrTiO₃ is slightly ferroelectric here in r²SCAN+rVV10 and PBEsol, but not in the LDA, so a change that undoes this can raise its permittivity. The real crystal isn't polar even when cold, because of its ions' quantum motion, which is left out here."}, {"for": ["n = 1 in 4 formula units, Sr₃BaTi₄O₁₂", "n = 3 in 4 formula units, SrBa₃Ti₄O₁₂"], "about": "DFT in VASP at 0 K, in small ordered cells, from structures that the learned potential PET-MAD proposed. Each functional has its own relaxations. A ferroelectric cell's permittivity is that of one frozen domain. So a dopant or strain that makes it more polar can lower it here, and yet raise it at room temperature, by bringing the Curie point nearer. No such permittivity has a check against measurements. Of the checks against measurements that bear on such cells, r²SCAN+rVV10 passed 2 and missed 4, as the members' records say. It missed the check of changes with doping and alloying. A doped cell is one arrangement in one shape of cell, either of which can decide the sign of a change. Undoped SrTiO₃ is slightly ferroelectric here in r²SCAN+rVV10 and PBEsol, but not in the LDA, so a change that undoes this can raise its permittivity. The real crystal isn't polar even when cold, because of its ions' quantum motion, which is left out here."}], "members": [{"member": "n = 0", "note": "By formal charges, its ions' shifts give a polarisation in µC/cm² of 29.9 in r²SCAN+rVV10, 31.9 in PBEsol and 29.2 in the LDA. Its own record lists a doubt.", "r²SCAN+rVV10": 19.3, "PBEsol": 18.4, "LDA": 18.1}, {"member": "n = 1 in 4 formula units, Sr₃BaTi₄O₁₂", "note": "By formal charges, its ions' shifts give a polarisation in µC/cm² of 30.9 in r²SCAN+rVV10, 32.6 in PBEsol and 30.1 in the LDA. Its own record lists a doubt.", "r²SCAN+rVV10": 20.1, "PBEsol": 19.5, "LDA": 19.3}, {"member": "n = 3 in 4 formula units, SrBa₃Ti₄O₁₂", "note": "By formal charges, its ions' shifts give a polarisation in µC/cm² of 32.1 in r²SCAN+rVV10, 32.7 in PBEsol and 30.1 in the LDA. Its own record lists a doubt.", "r²SCAN+rVV10": 23.5, "PBEsol": 21.7, "LDA": 21.8}], "agreement": {"margin": 0.4, "all methods": {"on_each_member's_sign": {"agree": 3, "disagree": 0}, "on_each_pair's_order": {"agree": 3, "disagree": 0}}, "PBEsol against r²SCAN+rVV10": {"on_each_member's_sign": {"agree": 3, "disagree": 0}, "on_each_pair's_order": {"agree": 3, "disagree": 0}, "mean_difference": -1.1, "mean_absolute_difference_as_percent_of_the_mean_size": 5.2, "mean_absolute_difference_in_changes_between_members_as_percent_of_their_mean_size": 28.6}, "LDA against r²SCAN+rVV10": {"on_each_member's_sign": {"agree": 3, "disagree": 0}, "on_each_pair's_order": {"agree": 3, "disagree": 0}, "mean_difference": -1.23, "mean_absolute_difference_as_percent_of_the_mean_size": 5.9, "mean_absolute_difference_in_changes_between_members_as_percent_of_their_mean_size": 21.4}}}, {"quantity": "the permittivity between fields of ±1 MV/cm normal to the film", "methods_and_checks": [{"for": ["n = 0"], "about": "DFT in VASP at 0 K, in small ordered cells, from structures that the learned potential PET-MAD proposed. Each functional has its own relaxations. Of the checks against measurements that bear on such cells, r²SCAN+rVV10 passed none and missed 1, as the members' records say."}, {"for": ["n = 1 in 4 formula units, Sr₃BaTi₄O₁₂", "n = 3 in 4 formula units, SrBa₃Ti₄O₁₂"], "about": "DFT in VASP at 0 K, in small ordered cells, from structures that the learned potential PET-MAD proposed. Each functional has its own relaxations. Of the checks against measurements that bear on such cells, r²SCAN+rVV10 passed none and missed 1, as the members' records say. A doped cell is one arrangement in one shape of cell, either of which can decide the sign of a change."}], "members": [{"member": "n = 0", "note": "Its own record lists a doubt.", "r²SCAN+rVV10": 63.0, "PBEsol": 68.0, "LDA": 61.4}, {"member": "n = 1 in 4 formula units, Sr₃BaTi₄O₁₂", "note": "Its own record lists a doubt.", "r²SCAN+rVV10": 64.2, "PBEsol": 66.8, "LDA": 60.3}, {"member": "n = 3 in 4 formula units, SrBa₃Ti₄O₁₂", "note": "Its own record lists a doubt.", "r²SCAN+rVV10": 67.5, "PBEsol": 70.5, "LDA": 63.0}], "agreement": {"margin": 1.9, "all methods": {"on_each_member's_sign": {"agree": 3, "disagree": 0}, "on_each_pair's_order": {"agree": 1, "disagree": 0, "too_close_to_tell": 2}}, "PBEsol against r²SCAN+rVV10": {"on_each_member's_sign": {"agree": 3, "disagree": 0}, "on_each_pair's_order": {"agree": 2, "disagree": 0, "too_close_to_tell": 1}, "mean_difference": 3.53, "mean_absolute_difference_as_percent_of_the_mean_size": 5.4, "mean_absolute_difference_in_changes_between_members_as_percent_of_their_mean_size": 53.3}, "LDA against r²SCAN+rVV10": {"on_each_member's_sign": {"agree": 3, "disagree": 0}, "on_each_pair's_order": {"agree": 1, "disagree": 0, "too_close_to_tell": 2}, "mean_difference": -3.33, "mean_absolute_difference_as_percent_of_the_mean_size": 5.1, "mean_absolute_difference_in_changes_between_members_as_percent_of_their_mean_size": 64.4}}}, {"quantity": "the gap, in eV", "methods_and_checks": [{"for": ["n = 0"], "about": "DFT in VASP at 0 K, in small ordered cells, from structures that the learned potential PET-MAD proposed. Each functional has its own relaxations, but for the hybrids and any G₀W₀, which are on the r²SCAN+rVV10 structures. Of the checks against measurements that bear on such cells, HSE06 passed 1 and missed none, as the members' records say."}, {"for": ["n = 1 in 4 formula units, Sr₃BaTi₄O₁₂", "n = 3 in 4 formula units, SrBa₃Ti₄O₁₂"], "about": "DFT in VASP at 0 K, in small ordered cells, from structures that the learned potential PET-MAD proposed. Each functional has its own relaxations, but for the hybrids and any G₀W₀, which are on the r²SCAN+rVV10 structures. Of the checks against measurements that bear on such cells, HSE06 passed 1 and missed none, as the members' records say. A doped cell is one arrangement in one shape of cell, either of which can decide the sign of a change."}], "members": [{"member": "n = 0", "note": "Its own record lists a doubt.", "r²SCAN+rVV10": 2.79, "PBEsol": 2.44, "LDA": 2.35, "HSE06": 3.93, "dielectric-dependent hybrid": 4.02}, {"member": "n = 1 in 4 formula units, Sr₃BaTi₄O₁₂", "note": "Its own record lists a doubt.", "r²SCAN+rVV10": 2.67, "PBEsol": 2.34, "LDA": 2.26, "HSE06": 3.8, "dielectric-dependent hybrid": 3.89}, {"member": "n = 3 in 4 formula units, SrBa₃Ti₄O₁₂", "note": "Its own record lists a doubt.", "r²SCAN+rVV10": 2.78, "PBEsol": 2.36, "LDA": 2.26, "HSE06": 3.91, "dielectric-dependent hybrid": 4.0}], "agreement": {"margin": 0.02, "all methods": {"on_each_member's_sign": {"agree": 3, "disagree": 0}, "on_each_pair's_order": {"agree": 1, "disagree": 0, "too_close_to_tell": 2}}, "PBEsol against r²SCAN+rVV10": {"on_each_member's_sign": {"agree": 3, "disagree": 0}, "on_each_pair's_order": {"agree": 1, "disagree": 0, "too_close_to_tell": 2}, "mean_difference": -0.367, "mean_absolute_difference_as_percent_of_the_mean_size": 13.3, "mean_absolute_difference_in_changes_between_members_as_percent_of_their_mean_size": 75.0}, "LDA against r²SCAN+rVV10": {"on_each_member's_sign": {"agree": 3, "disagree": 0}, "on_each_pair's_order": {"agree": 1, "disagree": 0, "too_close_to_tell": 2}, "mean_difference": -0.457, "mean_absolute_difference_as_percent_of_the_mean_size": 16.6, "mean_absolute_difference_in_changes_between_members_as_percent_of_their_mean_size": 91.7}, "HSE06 against r²SCAN+rVV10": {"on_each_member's_sign": {"agree": 3, "disagree": 0}, "on_each_pair's_order": {"agree": 2, "disagree": 0, "too_close_to_tell": 1}, "mean_difference": 1.13, "mean_absolute_difference_as_percent_of_the_mean_size": 41.3, "mean_absolute_difference_in_changes_between_members_as_percent_of_their_mean_size": 8.3}, "dielectric-dependent hybrid against r²SCAN+rVV10": {"on_each_member's_sign": {"agree": 3, "disagree": 0}, "on_each_pair's_order": {"agree": 2, "disagree": 0, "too_close_to_tell": 1}, "mean_difference": 1.22, "mean_absolute_difference_as_percent_of_the_mean_size": 44.5, "mean_absolute_difference_in_changes_between_members_as_percent_of_their_mean_size": 8.3}}}]}